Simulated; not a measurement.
{"series": "A radical breaks one of a surface atom's bonds (the surface: Ge(111), with one H on each top Ge atom; the site: 1; the bond: to *Ge (a back bond); the atom's end groups: Br₃; the atom's bonds to the solid: 1; the atom that the radical attacks: the reacting one; the added atom: Ge)", "what_changes": "the etchant", "about": "These values are gathered from the members' own records, and the series may have further members that aren't given here. A pair of members is compared in the methods that have both. The methods disagree on it if two put it in opposite orders, each by more than any stated margin, and it's otherwise too close to tell if one is within that margin. Signs are counted likewise. A percentage is null where the mean size is within the margin. Agreement between methods doesn't show that they're right.", "quantities": [{"quantity": "the largest rise on the whole way from the reactants to the products, any desorption included, in eV", "methods_and_checks": ["Plane-wave PAW DFT on slabs in the DFT code, with no zero-point terms. A learned potential proposed the structures, r²SCAN+rVV10 converged them, and any other method is a single point on those. For five abstractions of H from silanes and germane by H or Br atoms in the gas, whose measured activation energies are 0.03 to 0.22 eV, r²SCAN+rVV10 and HSE06-D3(BJ) gave no barrier, and CCSD(T) on r²SCAN+rVV10's paths was 67% too low, so all missed our mark. The highest step of one atom's removal didn't predict the measured activation energies of eight whole etches of Si and SiO₂, and missed our mark. Three of those, all by halogens or their atoms, had a stage for which no path to a stable product was found, and the other five were off by 0.8 eV on average (about 80%). RPBE has no dispersion term, so can put a state that dispersion binds, as it does a large adsorbed molecule, far too high. The methods' agreement is therefore also counted without it. A value “on a cluster” is a hybrid's on the slab, corrected to the named method on a cluster that is cut from it, and so isn't independent of that hybrid's."]}, {"quantity": "the reaction energy, in eV", "methods_and_checks": ["Plane-wave PAW DFT on slabs in the DFT code, with no zero-point terms. A learned potential proposed the structures, r²SCAN+rVV10 converged them, and any other method is a single point on those. For five abstractions of H from silanes and germane by H or Br atoms in the gas, whose measured activation energies are 0.03 to 0.22 eV, r²SCAN+rVV10 and HSE06-D3(BJ) gave no barrier, and CCSD(T) on r²SCAN+rVV10's paths was 67% too low, so all missed our mark. The highest step of one atom's removal didn't predict the measured activation energies of eight whole etches of Si and SiO₂, and missed our mark. Three of those, all by halogens or their atoms, had a stage for which no path to a stable product was found, and the other five were off by 0.8 eV on average (about 80%). RPBE has no dispersion term, so can put a state that dispersion binds, as it does a large adsorbed molecule, far too high. The methods' agreement is therefore also counted without it. A value “on a cluster” is a hybrid's on the slab, corrected to the named method on a cluster that is cut from it, and so isn't independent of that hybrid's."], "members": [{"member": "Br", "note": "Its own record lists a doubt. One of its states has partly filled levels, and so no true spin state. It's to the lowest product found. The path's own is -0.49 eV in r²SCAN+rVV10. r²SCAN+rVV10 chose that product, and in rev-vdW-DF2 and RPBE the record's other one is lower.", "r²SCAN+rVV10": -0.54, "HSE06-D3(BJ)": -0.17, "rev-vdW-DF2": -0.55, "RPBE": -1.2, "ωB97M-V on a cluster": -0.18}, {"member": "H", "note": "Its own record lists a doubt.", "r²SCAN+rVV10": -0.59, "HSE06-D3(BJ)": -0.22, "rev-vdW-DF2": -0.71, "RPBE": -1.43, "ωB97M-V on a cluster": -0.42}], "agreement": {"margin": 0.03, "all methods but RPBE and ωB97M-V on a cluster": {"on_each_member's_sign": {"agree": 2, "disagree": 0}, "on_each_pair's_order": {"agree": 1, "disagree": 0}}, "all methods": {"on_each_member's_sign": {"agree": 2, "disagree": 0}, "on_each_pair's_order": {"agree": 1, "disagree": 0}}, "HSE06-D3(BJ) against r²SCAN+rVV10": {"on_each_member's_sign": {"agree": 2, "disagree": 0}, "on_each_pair's_order": {"agree": 1, "disagree": 0}, "mean_difference": 0.37, "mean_absolute_difference_as_percent_of_the_mean_size": 65.5, "mean_absolute_difference_in_changes_between_members_as_percent_of_their_mean_size": 0.0}, "rev-vdW-DF2 against r²SCAN+rVV10": {"on_each_member's_sign": {"agree": 2, "disagree": 0}, "on_each_pair's_order": {"agree": 1, "disagree": 0}, "mean_difference": -0.065, "mean_absolute_difference_as_percent_of_the_mean_size": 11.5, "mean_absolute_difference_in_changes_between_members_as_percent_of_their_mean_size": 220.0}, "RPBE against r²SCAN+rVV10": {"on_each_member's_sign": {"agree": 2, "disagree": 0}, "on_each_pair's_order": {"agree": 1, "disagree": 0}, "mean_difference": -0.75, "mean_absolute_difference_as_percent_of_the_mean_size": 132.7, "mean_absolute_difference_in_changes_between_members_as_percent_of_their_mean_size": 360.0}, "ωB97M-V on a cluster against r²SCAN+rVV10": {"on_each_member's_sign": {"agree": 2, "disagree": 0}, "on_each_pair's_order": {"agree": 1, "disagree": 0}, "mean_difference": 0.265, "mean_absolute_difference_as_percent_of_the_mean_size": 46.9, "mean_absolute_difference_in_changes_between_members_as_percent_of_their_mean_size": 380.0}}}]}